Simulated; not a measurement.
{"formula": "Ca4As3", "space_group": "Pbam", "property": "point defect", "of": {"defect": "O on As's site", "site": ["As", "4g", 0.1394, 0.8571, 0]}, "method": {"name": "DD-RSH-CAM supercell at one k-point, with the atoms held where r²SCAN+rVV10 left them after a search in PBEsol, and corrected for its size", "program": "VASP 6.6.1, with our DFT code for the band gap and the permittivities, and pydefect 0.10.1 for the correction", "known_error": "Seventeen donors' levels were 0.19 eV from measured ones on average, but the six deeper than 0.1 eV were 0.4 off and the worst 1.7."}, "notes": ["VASP then ran DD-RSH-CAM on four of the defect's structures and on the perfect cell, with the atoms held. Those are the states that were stable in r²SCAN or might become so, and the hybrid hasn't tested any other charge. The valence-band top is the perfect cell's highest level, moved by r²SCAN's step from its k-point to the true top, and the gap of 1.2 eV is DD-RSH-CAM's by our DFT code. DD-RSH-CAM's share of exact exchange falls from 100% at short range to 12% at long range, which is the inverse of the crystal's electronic permittivity, and is half way between at 0.4 Å.", "Only the nearest neighbours are listed, so longer bonds may be left out."], "caution": "The crystal's structure or ground state is in some doubt; see the notes after the results.", "values": {"host_band_gap_eV": 1.24, "stable_charges": [1, 0], "further_charges_may_be_stable": true, "transition_levels": [{"charges": "+1/0", "above_valence_band_eV": 1.15, "below_conduction_band_eV": 0.09}]}, "structure": {"cell": {"a": 11.48, "b": 12.018, "c": 10.346}, "sites": [["Ca", "4e", 0, 0, 0.1852], ["Ca", "4g", 0.1014, 0.2929, 0], ["Ca", "4g", 0.2261, 0.5766, 0], ["Ca", "4h", 0.1247, 0.1365, 0.5], ["Ca", "8i", 0.0938, 0.7357, 0.2725], ["Ca", "8i", 0.1762, 0.4338, 0.3235], ["As", "4f", 0, 0.5, 0.1218], ["As", "4g", 0.1394, 0.8571, 0], ["As", "4h", 0.0388, 0.5975, 0.5], ["As", "4h", 0.1354, 0.8864, 0.5], ["As", "8i", 0.1631, 0.1763, 0.2335]], "relaxed_in": "r²SCAN+rVV10", "starting_structure": "a measured one from the Crystallography Open Database"}, "ground_state": {"method": "r²SCAN+rVV10", "program": "our DFT code", "energy_above_hull_meV_per_atom": 0, "magnetic_order": "none"}, "notes_on_the_results": {"notes": ["Charges from +1 to −1 were calculated, in a supercell of 56 atoms whose images lie 10.3 Å apart. There, at one mean-value k-point, away from Γ, VASP relaxed 15 defect structures with PBEsol, and then, with r²SCAN+rVV10, the best at each charge that the defect held. A relaxation stops, often at its first step in the second functional, once it is predicted to gain under 4 meV more in the first or 8 meV in the second, and that gain is counted. One that runs out of steps may have up to 50 meV left. The size correction (after Kumagai and Oba) uses a static permittivity of 18 to 24 by axis. Of three sites it is on the one that is lowest at a charge of +1, by 0.05 and 0.94 eV in PBEsol. Its other charges were started only there, and on another site its levels may differ. Of the five sites that As has, only three were calculated.", "As the Fermi level rises through the gap, the defect's charge goes from +1 to 0. (+1/0) lies 1.15 eV above the valence-band top and 0.09 eV below the conduction-band bottom. No negative state was found to be stable in the gap (but no starting structure put a second electron into the first one's distortion).", "Counting from the valence-band top, the study from r²SCAN+rVV10's energies, in HSE06's gap of 1.1 eV, has (+1/0) at 0.90 eV. That puts (+1/0) 0.22 eV below HSE06's conduction-band bottom. That study's energy at a charge of 0 isn't plain r²SCAN's, whose self-interaction tends to spread a carrier. The trapped electron's energy is taken from its orbital, as calculated in the same structure without that carrier.", "At a charge of +1, it has 5 Ca at 2.25 to 3.31 Å, where As had 8 Ca at 3.03 to 3.52 Å (of which 4 Ca are now 4.58 to 5.02 Å away), and lies 1.7 Å off the site. At a charge of 0, with one unpaired electron and 73% of the atoms' spin on two As, it has 4 Ca at 2.25 to 2.35 Å, where As had 8 Ca at 3.03 to 3.52 Å (of which 5 Ca are now 3.44 to 5.01 Å away), and lies 1.6 Å off the site.", "The remaining notes are on the crystal's structure and ground state.", "An estimate puts this formula's other structure higher. It rests on a stored DFT result in ABINIT's r²SCAN, shifted by a fit to the scale of our DFT code's r²SCAN+rVV10. Only the shift depends on a structure that a learned potential relaxed.", "At its size, the gap in r²SCAN+rVV10 is typically 20 to 40% too narrow, by our tests, and can be under half the real one."]}, "run_times": {"this_property": ["Our DFT code, r²SCAN DFPT permittivity and Born charges with their ground state (56 atoms, 3×3×3 k-mesh, further k-points of its own for the field's response): 8.2 min on 16 vCPUs (Intel Xeon).", "Our DFT code, RPA@r²SCAN dielectric matrix at one q-point with its ground state (56 atoms, 1 k-point, 5,954 empty bands, 100 eV screening cutoff): 17 min on 16 vCPUs (Intel Xeon).", "Our DFT code, DD-RSH-CAM single point (56 atoms, 4 k-points): 9.9 min on 32 vCPUs (Intel Xeon).", "Our DFT code, DD-RSH-CAM's screened stand-in single point with band energies (56 atoms, 4 k-points, bands at 1 k-point): 50 min on 32 vCPUs (Intel Xeon).", "Our DFT code, r²SCAN single point (56 atoms, 8 k-points): 45 s on 4 vCPUs (AMD EPYC).", "Our DFT code, r²SCAN single point (56 atoms, 36 k-points): 40 s on 16 vCPUs (AMD EPYC).", "Our DFT code, r²SCAN single point with band energies, 2 runs (56 atoms, 3×3×3 k-mesh): 30 s (bands at 8 k-points) and 70 s (bands at 42 k-points) on 16 vCPUs (AMD EPYC).", "Our DFT code, r²SCAN single point with band energies (56 atoms, 3×3×3 k-mesh, bands at 4 k-points): 80 s on 4 vCPUs (Intel Xeon 6975P-C).", "Our DFT code, HSE06 single point with band energies (56 atoms, 4 k-points, bands at 1 k-point): 35 min on 32 vCPUs (Intel Xeon).", "Our DFT code, r²SCAN DFPT Γ-point phonons, permittivity and Born charges with their ground state (56 atoms, 3×3×3 k-mesh, further k-points of its own for the field's response): 28 s on one H100 GPU.", "pydefect, finite-size charge corrections, 27 runs: 2 to 5 s each on 4 vCPUs, summing to 70 s.", "Its runs, timed or not, include those on the perfect crystal, and the semilocal search for the defect's structures."]}}